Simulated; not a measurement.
{"formula": "Sc2Rh3Pt3", "space_group": "Pmmm", "property": "electric field gradients and quadrupole couplings", "method": {"name": "r²SCAN", "program": "dft", "known_error": "These runs use's own PAW data, which differ from the ground state's."}, "notes": ["The gradients are for atoms at rest. Vzz is the tensor's principal value of largest size. A coupling is the size of eQVzz/h, for the isotope's tabulated quadrupole moment Q (Stone, IAEA, INDC(NDS)-0833, 2021). A site's number counts its element's sites in the structure's order.", "Spin–orbit coupling is left out, which can move the gradients at and beside Pt. In our tests it moved some heavy elements' by next to nothing, and Bi's in Bi₂Se₃ by over half."], "caution": "Some of these results are doubtful; see the notes after them.", "structure": {"cell": {"a": 3.933, "b": 3.969, "c": 7.809}, "sites": [["Sc", "2q", 0, 0, 0.2467], ["Rh", "1b", 0.5, 0, 0], ["Rh", "1d", 0.5, 0, 0.5], ["Rh", "1e", 0, 0.5, 0], ["Pt", "1g", 0, 0.5, 0.5], ["Pt", "2t", 0.5, 0.5, 0.2479]], "relaxed_in": "r²SCAN", "starting_structure": "a calculated one from the Alexandria database"}, "values": {"sites": {"Sc": {"Vzz_1e21_V_per_m2": 0.22, "asymmetry": 0.61, "isotope": "45Sc", "quadrupole_coupling_size_MHz": 1.18, "highest_NQR_line_MHz": 0.242}, "Rh1": {"Vzz_1e21_V_per_m2": -4.33, "asymmetry": 0.65}, "Rh2": {"Vzz_1e21_V_per_m2": -2.66, "asymmetry": 0.46}, "Rh3": {"Vzz_1e21_V_per_m2": -4.08, "asymmetry": 0.83}, "Pt1": {"Vzz_1e21_V_per_m2": -9.28, "asymmetry": 0.46, "Vzz_axis": "along a"}, "Pt2": {"Vzz_1e21_V_per_m2": -10.2, "asymmetry": 0.01, "Vzz_axis": "along c"}}}, "ground_state": {"method": "r²SCAN", "program": "dft", "energy_above_hull_meV_per_atom": 0, "magnetic_order": "none"}, "notes_on_the_results": {"notes": ["By Löwdin's projections in the DFT code, Pt1's d orbitals hold 8.94 electrons, and dxy + dx²−y² − (dxz + dyz)/2 − dz² is +0.06, with z along the axis of Vzz; Pt2's d orbitals hold 8.92 electrons, and dxy + dx²−y² − (dxz + dyz)/2 − dz² is +0.06, with z along the axis of Vzz. These counts move charge from anions to cations, so they compare only between sites with like neighbours, and to about 0.03 electron. A positive imbalance makes Vzz more positive, but uneven p orbitals, which aren't counted, often outweigh it.", "The gradient at Pt1 and Pt2 is what is left of large parts that cancel.", "At Sc, Rh1, Rh2 and Rh3, a coarser mesh of k-points may change the gradient by up to a quarter, or by 0.04 × 10²¹ V/m² where it is small.", "We haven't compared a gradient at Pt1 and Pt2 with measurement, so the known error doesn't cover it.", "Where the asymmetry is near 1, Vzz's sign and axis say little."]}, "run_times": {"this_property": ["r²SCAN single point with electric field gradients (8 atoms, 3,150 k-points): 2.2 min on 4 vCPUs (Intel Xeon).", "r²SCAN single point with electric field gradients on a coarser k-mesh as a check (8 atoms, 1,408 k-points): 54 s on 4 vCPUs (Intel Xeon).", "r²SCAN single point (8 atoms, 800 k-points): 37 s on 4 vCPUs (AMD EPYC).", "Together these used 15 vCPU-minutes."]}}